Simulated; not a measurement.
{"formula": "C14H10N4", "space_group": "P-1", "property": "spin–orbit splittings at the band edges", "method": {"name": "r²SCAN with spin–orbit coupling", "program": "dft", "known_error": "In our tests on 11 semiconductors with no atom heavier than tellurium, r²SCAN's split-off energies were typically 5% under the measured ones (in Carrier and Wei, arXiv:cond-mat/0403409), while its gaps are usually too narrow, and its spin splittings have had only one test against measurement (Sakano et al., arXiv:1205.3005)."}, "notes": ["The bands, and so the gap, were made self-consistent with spin–orbit coupling, with no atom moved.", "The crystal has an inversion, which with time reversal keeps every level twofold, so no band's spins are split.", "Coordinates of k are in the reciprocal axes of the conventional cell.", "The remaining notes are on the crystal's structure and ground state.", "In a crystal of molecules, the gap in r²SCAN+rVV10 was typically 35 to 45% narrower than by G₀W₀ in our tests."], "structure": {"cell": {"a": 6.31, "b": 6.607, "c": 7.002, "alpha": 109.9, "beta": 90.33, "gamma": 107.26}, "sites": [["C", "2i", 0.0034, 0.3003, 0.1001], ["C", "2i", 0.1643, 0.1599, 0.7496], ["C", "2i", 0.2297, 0.3158, 0.1123], ["C", "2i", 0.3113, 0.238, 0.9271], ["C", "2i", 0.3453, 0.6004, 0.4657], ["C", "2i", 0.3672, 0.4094, 0.3108], ["C", "2i", 0.4771, 0.6898, 0.6526], ["H", "2i", 0.0741, 0.6456, 0.7617], ["H", "2i", 0.2165, 0.0999, 0.5985], ["H", "2i", 0.2312, 0.6841, 0.4357], ["H", "2i", 0.4845, 0.2417, 0.9196], ["H", "2i", 0.4652, 0.8419, 0.7703], ["N", "2i", 0.0494, 0.8482, 0.251], ["N", "2i", 0.1307, 0.7799, 0.0733]], "relaxed_in": "r²SCAN+rVV10", "starting_structure": "a measured one from the Crystallography Open Database"}, "values": {"r²SCAN_gap_without_the_coupling_eV": 2.46, "r²SCAN_gap_with_the_coupling_eV": 2.46, "valence_top_at": "zone-boundary point k = (0.5, −0.5, 0.5)", "conduction_bottom_at": "zone-boundary point k = (0, 0.5, 0)", "valence_spin_splitting_meV": 0, "valence_spin_splitting_coefficient_α_eV_Å": 0, "conduction_spin_splitting_meV": 0, "conduction_spin_splitting_coefficient_α_eV_Å": 0}, "ground_state": {"method": "r²SCAN+rVV10", "program": "dft", "energy_above_hull_meV_per_atom": 289, "magnetic_order": "none"}, "notes_on_the_results": {"notes": ["Without the coupling, neither edge is a threefold level that lies clear of the other bands, so no split-off energy is given.", "The remaining notes are on the crystal's structure and ground state.", "Its volume ends 6% smaller than in the measured structure from which it began. The calculation leaves out thermal and zero-point expansion."]}, "run_times": {"this_property": ["r²SCAN single point (28 atoms, 36 k-points): 6 s on 4 vCPUs (AMD EPYC).", "r²SCAN single point (28 atoms, 150 k-points): 8 s on 16 vCPUs (Intel Xeon).", "r²SCAN single point with band energies, 3 runs (28 atoms, 36 k-points): from 3 s (bands at 30 k-points) to 8 s (bands at 154 k-points) on 16 vCPUs (AMD EPYC), summing to 16 s.", "r²SCAN+SOC single point with band energies (28 atoms, 36 k-points, with a search for the band edges over many further k-points): 12 s on 16 vCPUs (Intel Xeon).", "Together these used 10 vCPU-minutes."]}}